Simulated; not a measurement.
{"material": "amorphous Dy₀.₈Be₀.₂O₁.₄ on 4H-SiC", "family": "amorphous insulators on GaN and silicon carbide", "design": {"channel": "4H-SiC", "host": "Dy", "guest": "Be", "share": 0.2, "nitrogen": 0}, "what": "one periodic stack of amorphous Dy₀.₈Be₀.₂O₁.₄ and 4H-SiC(0001), with two interfaces", "formula": "Be8Dy32C120H24O68Si120", "method": "Quenched from the melt with the learned potential PET-MAD, and partly relaxed in r²SCAN (our DFT code) with the channel's inner planes held. The barriers use this stack's line-up, HSE06 edges for the channel, and dielectric-dependent PBE0 edges for the vibrating glass. The channel is two mirrored halves, whose backs are capped with hydrogen and face each other across a gap.", "check_against_measurements": {"summary": "Barriers for holes were compared with 18 photoemission values from three groups, mostly of simple oxides on GaN. A change of insulator within one group's values was 0.63 eV off, against 1.03 eV for predicting no change, but among the metal oxides alone it was hardly better than predicting no change. Barriers for electrons failed the same check (1.6 eV off, no better than no change), and oxynitrides, the interface's own dipole and the other properties are unchecked.", "properties": {"barrier for holes": {"bar": "missed, with an error in a change of 0.63 eV, where 0.5 was allowed and predicting no change gives 1.03", "least_change_taken_as_resolved": "0.65 eV"}}, "failed": {"barrier for electrons": "an error in a change of 1.63 eV, against a bar of 0.50 and 1.60 for predicting no change"}}, "known_limit": "Against 12 measured cases on GaN and SiC, ten of this method's conduction edges were within about 0.8 eV, as often high as low. MgO's was about 3 eV too low, and that of an oxide of Al and Ti 1.5 eV too high. So a change in the barrier for electrons between insulators was no better than predicting none. Where our DFT code holds a lanthanide's 4f shell in the core, it uses pslibrary's PAW files with an added f projector. That projector was set by agreement with VASP, so a repeat in VASP isn't wholly independent.", "caveats": ["The learned potential treated Dy as Y. DFT has Dy with its 4f shell in the core, so the edges leave out any 4f levels.", "By our own rule, a cell is partly crystallised if its cations' strongest Bragg peak is over half a perfect crystal's. Glassy ones have 0.15 to 0.4 of it, and some lie between.", "The hybrid's gaps of these glasses can miss those of real films by about 2 eV either way. Silica's is 9.9 eV against a measured 8.9 (Afanas'ev and Stesmans, 2000), and MgO's barriers on GaN are 2.3 eV for holes and 0.1 for electrons, against a measured 1.2 and 2.8 (Supardan and colleagues, 2019)."], "quench_ps": 13.8, "partly_crystallised": false, "strongest_bragg_peak_of_the_cations": 0.416, "barriers_ev": {"electrons": 0.098, "holes": 2.509}, "r2scan_gap_at_one_k_point_ev": 2.708, "largest_force_left_ev_angstrom": 0.076, "structure_from_learned_potential": {"lattice_angstrom": [[9.228, 5.328, 0.0], [-9.228, 5.328, 0.0], [0.0, 0.0, 44.592]], "sites_fractional": [["Si", 0.0036, 0.5072, 0.6131], ["Si", 0.1704, 0.8388, 0.6163], ["Si", 0.0024, 0.0071, 0.6143], ["Si", 0.1713, 0.3471, 0.6153], ["Si", 0.336, 0.6715, 0.6129], ["Si", 0.335, 0.171, 0.6167], ["Si", 0.5038, 0.5077, 0.6167], ["Si", 0.6712, 0.8385, 0.6141], ["Si", 0.5011, 0.004, 0.6135], ["Si", 0.6677, 0.3406, 0.6156], ["Si", 0.8363, 0.6727, 0.6161], ["Si", 0.8363, 0.1699, 0.6127], ["C", 0.1698, 0.6737, 0.5998], ["C", 0.3341, 0.0046, 0.6009], ["C", 0.1696, 0.1752, 0.6021], ["C", 0.3381, 0.5059, 0.6003], ["C", 0.5037, 0.8376, 0.6004], ["C", 0.5004, 0.3382, 0.6017], ["C", 0.6697, 0.6711, 0.6012], ["C", 0.8358, 0.0037, 0.5993], ["C", 0.6692, 0.1725, 0.6008], ["C", 0.8352, 0.5058, 0.6011], ["C", 0.0035, 0.839, 0.6017], ["C", 0.0019, 0.3383, 0.6001], ["Si", 0.1671, 0.6684, 0.5578], ["Si", 0.333, 0.0008, 0.5584], ["Si", 0.1675, 0.1685, 0.5588], ["Si", 0.3343, 0.5004, 0.5581], ["Si", 0.5006, 0.8338, 0.5579], ["Si", 0.4997, 0.3341, 0.5589], ["Si", 0.667, 0.667, 0.5586], ["Si", 0.8337, 0.0002, 0.5575], ["Si", 0.6669, 0.1679, 0.5581], ["Si", 0.8332, 0.5011, 0.5584], ["Si", 0.0006, 0.834, 0.5587], ["Si", 0.0005, 0.334, 0.5578], ["C", 0.1667, 0.5, 0.5441], ["C", 0.3333, 0.8333, 0.5441], ["C", 0.1667, 1.0, 0.5441], ["C", 0.3333, 0.3333, 0.5441], ["C", 0.5, 0.6667, 0.5441], ["C", 0.5, 0.1667, 0.5441], ["C", 0.6667, 0.5, 0.5441], ["C", 0.8333, 0.8333, 0.5441], ["C", 0.6667, 1.0, 0.5441], ["C", 0.8333, 0.3333, 0.5441], ["C", 0.0, 0.6667, 0.5441], ["C", 0.0, 0.1667, 0.5441], ["Si", 0.1667, 0.5, 0.5016], ["Si", 0.3333, 0.8333, 0.5016], ["Si", 0.1667, 1.0, 0.5016], ["Si", 0.3333, 0.3333, 0.5016], ["Si", 0.5, 0.6667, 0.5016], ["Si", 0.5, 0.1667, 0.5016], ["Si", 0.6667, 0.5, 0.5016], ["Si", 0.8333, 0.8333, 0.5016], ["Si", 0.6667, 1.0, 0.5016], ["Si", 0.8333, 0.3333, 0.5016], ["Si", 0.0, 0.6667, 0.5016], ["Si", 0.0, 0.1667, 0.5016], ["C", 0.1667, 0.6667, 0.4875], ["C", 0.3333, 0.0, 0.4875], ["C", 0.1667, 0.1667, 0.4875], ["C", 0.3333, 0.5, 0.4875], ["C", 0.5, 0.8333, 0.4875], ["C", 0.5, 0.3333, 0.4875], ["C", 0.6667, 0.6667, 0.4875], ["C", 0.8333, 0.0, 0.4875], ["C", 0.6667, 0.1667, 0.4875], ["C", 0.8333, 0.5, 0.4875], ["C", 0.0, 0.8333, 0.4875], ["C", 0.0, 0.3333, 0.4875], ["Si", 0.1667, 0.6667, 0.4451], ["Si", 0.3333, 0.0, 0.4451], ["Si", 0.1667, 0.1667, 0.4451], ["Si", 0.3333, 0.5, 0.4451], ["Si", 0.5, 0.8333, 0.4451], ["Si", 0.5, 0.3333, 0.4451], ["Si", 0.6667, 0.6667, 0.4451], ["Si", 0.8333, 0.0, 0.4451], ["Si", 0.6667, 0.1667, 0.4451], ["Si", 0.8333, 0.5, 0.4451], ["Si", 0.0, 0.8333, 0.4451], ["Si", 0.0, 0.3333, 0.4451], ["C", 1.0, 0.5, 0.4312], ["C", 0.1667, 0.8333, 0.4312], ["C", 0.0, 0.0, 0.4312], ["C", 0.1667, 0.3333, 0.4312], ["C", 0.3333, 0.6667, 0.4312], ["C", 0.3333, 0.1667, 0.4312], ["C", 0.5, 0.5, 0.4312], ["C", 0.6667, 0.8333, 0.4312], ["C", 0.5, 1.0, 0.4312], ["C", 0.6667, 0.3333, 0.4312], ["C", 0.8333, 0.6667, 0.4312], ["C", 0.8333, 0.1667, 0.4312], ["Si", 1.0, 0.5, 0.3887], ["Si", 0.1667, 0.8333, 0.3887], ["Si", 0.0, 0.0, 0.3887], ["Si", 0.1667, 0.3333, 0.3887], ["Si", 0.3333, 0.6667, 0.3887], ["Si", 0.3333, 0.1667, 0.3887], ["Si", 0.5, 0.5, 0.3887], ["Si", 0.6667, 0.8333, 0.3887], ["Si", 0.5, 1.0, 0.3887], ["Si", 0.6667, 0.3333, 0.3887], ["Si", 0.8333, 0.6667, 0.3887], ["Si", 0.8333, 0.1667, 0.3887], ["C", 0.1667, 0.6667, 0.3746], ["C", 0.3333, 0.0, 0.3746], ["C", 0.1667, 0.1667, 0.3746], ["C", 0.3333, 0.5, 0.3746], ["C", 0.5, 0.8333, 0.3746], ["C", 0.5, 0.3333, 0.3746], ["C", 0.6667, 0.6667, 0.3746], ["C", 0.8333, 0.0, 0.3746], ["C", 0.6667, 0.1667, 0.3746], ["C", 0.8333, 0.5, 0.3746], ["C", 0.0, 0.8333, 0.3746], ["C", 0.0, 0.3333, 0.3746], ["H", 0.1667, 0.6667, 0.3506], ["H", 0.3333, 0.0, 0.3506], ["H", 0.1667, 0.1667, 0.3506], ["H", 0.3333, 0.5, 0.3506], ["H", 0.5, 0.8333, 0.3506], ["H", 0.5, 0.3333, 0.3506], ["H", 0.6667, 0.6667, 0.3506], ["H", 0.8333, 0.0, 0.3506], ["H", 0.6667, 0.1667, 0.3506], ["H", 0.8333, 0.5, 0.3506], ["H", 0.0, 0.8333, 0.3506], ["H", 0.0, 0.3333, 0.3506], ["Si", 0.9986, 0.5031, 0.003], ["Si", 0.1654, 0.8361, 0.0002], ["Si", 0.9972, 0.0028, 0.9993], ["Si", 0.1636, 0.3337, 0.0016], ["Si", 0.3318, 0.6672, 0.9992], ["Si", 0.3319, 0.1647, 0.9994], ["Si", 0.4992, 0.5021, 0.9993], ["Si", 0.6668, 0.8356, 0.9978], ["Si", 0.498, 0.0005, 0.9984], ["Si", 0.6665, 0.335, 0.0015], ["Si", 0.8321, 0.6629, 0.9978], ["Si", 0.8345, 0.1726, 0.9988], ["C", 0.1678, 0.67, 0.0143], ["C", 0.3333, 0.0007, 0.0141], ["C", 0.166, 0.1665, 0.0139], ["C", 0.3327, 0.5015, 0.014], ["C", 0.4998, 0.8341, 0.0127], ["C", 0.4977, 0.3338, 0.0135], ["C", 0.6677, 0.6687, 0.0123], ["C", 0.8312, 0.0028, 0.0131], ["C", 0.665, 0.1661, 0.0135], ["C", 0.8314, 0.5016, 0.0156], ["C", 0.9962, 0.8335, 0.0128], ["C", 0.9987, 0.3351, 0.0151], ["Si", 0.1675, 0.6677, 0.0566], ["Si", 0.3336, 0.0003, 0.0563], ["Si", 0.1666, 0.1662, 0.0564], ["Si", 0.3336, 0.5006, 0.0564], ["Si", 0.5002, 0.8336, 0.0557], ["Si", 0.4993, 0.3334, 0.0562], ["Si", 0.6673, 0.6673, 0.0556], ["Si", 0.8326, 0.0003, 0.0558], ["Si", 0.6663, 0.166, 0.0561], ["Si", 0.8327, 0.5007, 0.0571], ["Si", 0.9988, 0.8331, 0.0558], ["Si", 0.9993, 0.333, 0.057], ["C", 0.1667, 0.5, 0.0705], ["C", 0.3333, 0.8333, 0.0705], ["C", 0.1667, 1.0, 0.0705], ["C", 0.3333, 0.3333, 0.0705], ["C", 0.5, 0.6667, 0.0705], ["C", 0.5, 0.1667, 0.0705], ["C", 0.6667, 0.5, 0.0705], ["C", 0.8333, 0.8333, 0.0705], ["C", 0.6667, 1.0, 0.0705], ["C", 0.8333, 0.3333, 0.0705], ["C", 0.0, 0.6667, 0.0705], ["C", 0.0, 0.1667, 0.0705], ["Si", 0.1667, 0.5, 0.1129], ["Si", 0.3333, 0.8333, 0.1129], ["Si", 0.1667, 1.0, 0.1129], ["Si", 0.3333, 0.3333, 0.1129], ["Si", 0.5, 0.6667, 0.1129], ["Si", 0.5, 0.1667, 0.1129], ["Si", 0.6667, 0.5, 0.1129], ["Si", 0.8333, 0.8333, 0.1129], ["Si", 0.6667, 1.0, 0.1129], ["Si", 0.8333, 0.3333, 0.1129], ["Si", 0.0, 0.6667, 0.1129], ["Si", 0.0, 0.1667, 0.1129], ["C", 0.1667, 0.6667, 0.1271], ["C", 0.3333, 0.0, 0.1271], ["C", 0.1667, 0.1667, 0.1271], ["C", 0.3333, 0.5, 0.1271], ["C", 0.5, 0.8333, 0.1271], ["C", 0.5, 0.3333, 0.1271], ["C", 0.6667, 0.6667, 0.1271], ["C", 0.8333, 0.0, 0.1271], ["C", 0.6667, 0.1667, 0.1271], ["C", 0.8333, 0.5, 0.1271], ["C", 0.0, 0.8333, 0.1271], ["C", 0.0, 0.3333, 0.1271], ["Si", 0.1667, 0.6667, 0.1694], ["Si", 0.3333, 0.0, 0.1694], ["Si", 0.1667, 0.1667, 0.1694], ["Si", 0.3333, 0.5, 0.1694], ["Si", 0.5, 0.8333, 0.1694], ["Si", 0.5, 0.3333, 0.1694], ["Si", 0.6667, 0.6667, 0.1694], ["Si", 0.8333, 0.0, 0.1694], ["Si", 0.6667, 0.1667, 0.1694], ["Si", 0.8333, 0.5, 0.1694], ["Si", 0.0, 0.8333, 0.1694], ["Si", 0.0, 0.3333, 0.1694], ["C", 1.0, 0.5, 0.1834], ["C", 0.1667, 0.8333, 0.1834], ["C", 0.0, 0.0, 0.1834], ["C", 0.1667, 0.3333, 0.1834], ["C", 0.3333, 0.6667, 0.1834], ["C", 0.3333, 0.1667, 0.1834], ["C", 0.5, 0.5, 0.1834], ["C", 0.6667, 0.8333, 0.1834], ["C", 0.5, 1.0, 0.1834], ["C", 0.6667, 0.3333, 0.1834], ["C", 0.8333, 0.6667, 0.1834], ["C", 0.8333, 0.1667, 0.1834], ["Si", 1.0, 0.5, 0.2259], ["Si", 0.1667, 0.8333, 0.2259], ["Si", 0.0, 0.0, 0.2259], ["Si", 0.1667, 0.3333, 0.2259], ["Si", 0.3333, 0.6667, 0.2259], ["Si", 0.3333, 0.1667, 0.2259], ["Si", 0.5, 0.5, 0.2259], ["Si", 0.6667, 0.8333, 0.2259], ["Si", 0.5, 1.0, 0.2259], ["Si", 0.6667, 0.3333, 0.2259], ["Si", 0.8333, 0.6667, 0.2259], ["Si", 0.8333, 0.1667, 0.2259], ["C", 0.1667, 0.6667, 0.24], ["C", 0.3333, 0.0, 0.24], ["C", 0.1667, 0.1667, 0.24], ["C", 0.3333, 0.5, 0.24], ["C", 0.5, 0.8333, 0.24], ["C", 0.5, 0.3333, 0.24], ["C", 0.6667, 0.6667, 0.24], ["C", 0.8333, 0.0, 0.24], ["C", 0.6667, 0.1667, 0.24], ["C", 0.8333, 0.5, 0.24], ["C", 0.0, 0.8333, 0.24], ["C", 0.0, 0.3333, 0.24], ["H", 0.1667, 0.6667, 0.264], ["H", 0.3333, 0.0, 0.264], ["H", 0.1667, 0.1667, 0.264], ["H", 0.3333, 0.5, 0.264], ["H", 0.5, 0.8333, 0.264], ["H", 0.5, 0.3333, 0.264], ["H", 0.6667, 0.6667, 0.264], ["H", 0.8333, 0.0, 0.264], ["H", 0.6667, 0.1667, 0.264], ["H", 0.8333, 0.5, 0.264], ["H", 0.0, 0.8333, 0.264], ["H", 0.0, 0.3333, 0.264], ["O", 0.6861, 0.5286, 0.7061], ["O", 0.6309, 0.9695, 0.824], ["Be", 0.5339, 0.4431, 0.8804], ["Dy", 0.1345, 0.9794, 0.688], ["O", 0.0073, 0.2853, 0.7357], ["Dy", 0.1883, 0.2633, 0.7514], ["O", 0.1558, 0.3326, 0.965], ["Dy", 0.7357, 0.7389, 0.6895], ["O", 0.2016, 0.2072, 0.704], ["O", 0.479, 0.3214, 0.9035], ["O", 0.3024, 0.7887, 0.8393], ["Dy", 0.3614, 0.8336, 0.6828], ["O", 0.7017, 0.8213, 0.7538], ["O", 0.023, 0.5179, 0.6496], ["O", 0.5351, 0.2263, 0.7109], ["O", 0.9854, 0.5047, 0.9666], ["O", 0.9893, 0.0134, 0.6515], ["O", 0.328, 0.1658, 0.6535], ["O", 0.6183, 0.6054, 0.8891], ["Dy", 0.555, 0.7949, 0.791], ["O", 0.9616, 0.2437, 0.8985], ["O", 0.8453, 0.4451, 0.9173], ["O", 0.8294, 0.8341, 0.8126], ["O", 0.448, 0.0998, 0.84], ["O", 0.0909, 0.7786, 0.7817], ["Be", 0.1753, 0.5484, 0.6644], ["O", 0.1445, 0.9616, 0.8387], ["Dy", 0.8358, 0.3488, 0.8726], ["Dy", 0.0837, 0.7213, 0.8555], ["Dy", 0.7011, 0.633, 0.8361], ["O", 0.5011, 0.3914, 0.8474], ["O", 0.2698, 0.9143, 0.7177], ["O", 0.8413, 0.6764, 0.653], ["Be", 0.8943, 0.3458, 0.7317], ["O", 0.6667, 0.3431, 0.6522], ["O", 0.7278, 0.256, 0.8252], ["O", 0.1341, 0.2458, 0.8525], ["Dy", 0.0245, 0.2504, 0.6863], ["Dy", 0.9192, 0.3955, 0.7924], ["O", 0.4931, 0.5049, 0.9625], ["O", 0.0141, 0.0337, 0.7649], ["Dy", 0.6631, 0.1701, 0.6795], ["Dy", 0.8341, 0.6528, 0.9092], ["O", 0.8315, 0.6338, 0.9608], ["Dy", 0.4744, 0.0496, 0.7427], ["Be", 0.8337, 0.4754, 0.9527], ["O", 0.1771, 0.8442, 0.6536], ["O", 0.6932, 0.8553, 0.6511], ["Dy", 0.1139, 0.9599, 0.9281], ["Dy", 0.5049, 0.9575, 0.8658], ["Dy", 0.2235, 0.4651, 0.8269], ["Dy", 0.1703, 0.675, 0.7497], ["Dy", 0.6661, 0.4028, 0.745], ["Dy", 0.5037, 0.6637, 0.927], ["Dy", 0.5541, 0.1863, 0.9287], ["Dy", 0.3194, 0.3274, 0.9355], ["Dy", 0.0207, 0.0669, 0.8161], ["O", 0.6683, 0.8379, 0.9604], ["Dy", 0.3141, 0.1622, 0.8667], ["O", 0.3927, 0.8459, 0.7717], ["Be", 0.0837, 0.2234, 0.8849], ["O", 0.9257, 0.5059, 0.7449], ["O", 0.1674, 0.8444, 0.9638], ["O", 0.8551, 0.0165, 0.6976], ["O", 0.7114, 0.5337, 0.7891], ["O", 0.8923, 0.1723, 0.8005], ["O", 0.281, 0.4899, 0.9119], ["O", 0.5001, 0.9998, 0.65], ["O", 0.3286, 0.668, 0.9621], ["O", 0.3309, 0.1601, 0.9622], ["O", 0.1723, 0.6083, 0.6987], ["Be", 0.5648, 0.1914, 0.8173], ["O", 0.8454, 0.1856, 0.9621], ["O", 0.4896, 0.0013, 0.9614], ["O", 0.0284, 0.4812, 0.8407], ["O", 0.3242, 0.6664, 0.6496], ["O", 0.3451, 0.0161, 0.903], ["O", 0.4904, 0.8322, 0.9051], ["O", 0.4329, 0.3791, 0.7478], ["O", 0.6626, 0.1481, 0.8915], ["O", 0.4906, 0.1834, 0.7863], ["O", 0.9451, 0.7888, 0.7115], ["Dy", 0.4466, 0.3451, 0.6869], ["O", 0.155, 0.5056, 0.7827], ["Dy", 0.8935, 0.7852, 0.7662], ["Dy", 0.8296, 0.0208, 0.9308], ["O", 0.8691, 0.3406, 0.6972], ["O", 0.7477, 0.2326, 0.7527], ["O", 0.8963, 0.8803, 0.9083], ["O", 0.5683, 0.9728, 0.7109], ["Dy", 0.4631, 0.3849, 0.7967], ["Be", 0.8326, 0.0013, 0.662], ["Be", 0.7498, 0.1222, 0.817], ["O", 0.6817, 0.346, 0.9649], ["O", 0.0882, 0.748, 0.9036], ["O", 0.8455, 0.584, 0.8612], ["O", 0.8377, 0.1509, 0.65], ["Dy", 0.0637, 0.4162, 0.9328], ["O", 0.5097, 0.5181, 0.6534], ["Dy", 0.816, 0.0547, 0.7444], ["O", 0.2313, 0.2793, 0.7997], ["Dy", 0.9201, 0.5692, 0.6876], ["Dy", 0.3088, 0.821, 0.9311], ["Dy", 0.2935, 0.9348, 0.8061], ["O", 0.9934, 0.0097, 0.9625], ["O", 0.1625, 0.1604, 0.9042], ["O", 0.4688, 0.5925, 0.8142], ["O", 0.1728, 0.3825, 0.6518]]}, "structure_after_r2scan": {"lattice_angstrom": [[9.228, 5.328, 0.0], [-9.228, 5.328, 0.0], [0.0, 0.0, 44.592]], "sites_fractional": [["Si", 0.0029, 0.5036, 0.6132], ["Si", 0.1694, 0.8361, 0.616], ["Si", 0.0016, 0.0041, 0.6143], ["Si", 0.171, 0.3438, 0.6153], ["Si", 0.335, 0.6684, 0.613], ["Si", 0.3342, 0.1678, 0.6165], ["Si", 0.5037, 0.505, 0.617], ["Si", 0.6703, 0.8355, 0.6141], ["Si", 0.4998, 0.0005, 0.6135], ["Si", 0.667, 0.3366, 0.6159], ["Si", 0.8359, 0.6693, 0.6158], ["Si", 0.8356, 0.1666, 0.6129], ["C", 0.1687, 0.6708, 0.5999], ["C", 0.3336, 0.0021, 0.6008], ["C", 0.169, 0.1724, 0.6021], ["C", 0.3379, 0.5034, 0.6005], ["C", 0.5029, 0.8349, 0.6005], ["C", 0.5002, 0.3358, 0.602], ["C", 0.6693, 0.6685, 0.6013], ["C", 0.8353, 0.0011, 0.5993], ["C", 0.6684, 0.1693, 0.601], ["C", 0.8345, 0.5024, 0.6012], ["C", 0.0027, 0.8365, 0.6017], ["C", 0.0013, 0.3353, 0.6003], ["Si", 0.1669, 0.6679, 0.5579], ["Si", 0.3329, 0.0003, 0.5584], ["Si", 0.1673, 0.1681, 0.5588], ["Si", 0.3344, 0.5, 0.5582], ["Si", 0.5005, 0.8332, 0.558], ["Si", 0.4997, 0.3337, 0.559], ["Si", 0.6669, 0.6665, 0.5586], ["Si", 0.8336, 0.9998, 0.5576], ["Si", 0.6668, 0.1674, 0.5583], ["Si", 0.8331, 0.5003, 0.5585], ["Si", 0.0005, 0.8337, 0.5587], ["Si", 0.0003, 0.3334, 0.5579], ["C", 0.1667, 0.5, 0.5441], ["C", 0.3333, 0.8333, 0.5441], ["C", 0.1667, 1.0, 0.5441], ["C", 0.3333, 0.3333, 0.5441], ["C", 0.5, 0.6667, 0.5441], ["C", 0.5, 0.1667, 0.5441], ["C", 0.6667, 0.5, 0.5441], ["C", 0.8333, 0.8333, 0.5441], ["C", 0.6667, 1.0, 0.5441], ["C", 0.8333, 0.3333, 0.5441], ["C", 0.0, 0.6667, 0.5441], ["C", 0.0, 0.1667, 0.5441], ["Si", 0.1667, 0.5, 0.5016], ["Si", 0.3333, 0.8333, 0.5016], ["Si", 0.1667, 1.0, 0.5016], ["Si", 0.3333, 0.3333, 0.5016], ["Si", 0.5, 0.6667, 0.5016], ["Si", 0.5, 0.1667, 0.5016], ["Si", 0.6667, 0.5, 0.5016], ["Si", 0.8333, 0.8333, 0.5016], ["Si", 0.6667, 1.0, 0.5016], ["Si", 0.8333, 0.3333, 0.5016], ["Si", 0.0, 0.6667, 0.5016], ["Si", 0.0, 0.1667, 0.5016], ["C", 0.1667, 0.6667, 0.4875], ["C", 0.3333, 0.0, 0.4875], ["C", 0.1667, 0.1667, 0.4875], ["C", 0.3333, 0.5, 0.4875], ["C", 0.5, 0.8333, 0.4875], ["C", 0.5, 0.3333, 0.4875], ["C", 0.6667, 0.6667, 0.4875], ["C", 0.8333, 0.0, 0.4875], ["C", 0.6667, 0.1667, 0.4875], ["C", 0.8333, 0.5, 0.4875], ["C", 0.0, 0.8333, 0.4875], ["C", 0.0, 0.3333, 0.4875], ["Si", 0.1667, 0.6667, 0.4451], ["Si", 0.3333, 0.0, 0.4451], ["Si", 0.1667, 0.1667, 0.4451], ["Si", 0.3333, 0.5, 0.4451], ["Si", 0.5, 0.8333, 0.4451], ["Si", 0.5, 0.3333, 0.4451], ["Si", 0.6667, 0.6667, 0.4451], ["Si", 0.8333, 0.0, 0.4451], ["Si", 0.6667, 0.1667, 0.4451], ["Si", 0.8333, 0.5, 0.4451], ["Si", 0.0, 0.8333, 0.4451], ["Si", 0.0, 0.3333, 0.4451], ["C", 1.0, 0.5, 0.4312], ["C", 0.1667, 0.8333, 0.4312], ["C", 0.0, 0.0, 0.4312], ["C", 0.1667, 0.3333, 0.4312], ["C", 0.3333, 0.6667, 0.4312], ["C", 0.3333, 0.1667, 0.4312], ["C", 0.5, 0.5, 0.4312], ["C", 0.6667, 0.8333, 0.4312], ["C", 0.5, 1.0, 0.4312], ["C", 0.6667, 0.3333, 0.4312], ["C", 0.8333, 0.6667, 0.4312], ["C", 0.8333, 0.1667, 0.4312], ["Si", 1.0, 0.5, 0.3887], ["Si", 0.1667, 0.8333, 0.3887], ["Si", 0.0, 0.0, 0.3887], ["Si", 0.1667, 0.3333, 0.3887], ["Si", 0.3333, 0.6667, 0.3887], ["Si", 0.3333, 0.1667, 0.3887], ["Si", 0.5, 0.5, 0.3887], ["Si", 0.6667, 0.8333, 0.3887], ["Si", 0.5, 1.0, 0.3887], ["Si", 0.6667, 0.3333, 0.3887], ["Si", 0.8333, 0.6667, 0.3887], ["Si", 0.8333, 0.1667, 0.3887], ["C", 0.1667, 0.6667, 0.3746], ["C", 0.3333, 0.0, 0.3746], ["C", 0.1667, 0.1667, 0.3746], ["C", 0.3333, 0.5, 0.3746], ["C", 0.5, 0.8333, 0.3746], ["C", 0.5, 0.3333, 0.3746], ["C", 0.6667, 0.6667, 0.3746], ["C", 0.8333, 0.0, 0.3746], ["C", 0.6667, 0.1667, 0.3746], ["C", 0.8333, 0.5, 0.3746], ["C", 0.0, 0.8333, 0.3746], ["C", 0.0, 0.3333, 0.3746], ["H", 0.1667, 0.6667, 0.3506], ["H", 0.3333, 0.0, 0.3506], ["H", 0.1667, 0.1667, 0.3506], ["H", 0.3333, 0.5, 0.3506], ["H", 0.5, 0.8333, 0.3506], ["H", 0.5, 0.3333, 0.3506], ["H", 0.6667, 0.6667, 0.3506], ["H", 0.8333, 0.0, 0.3506], ["H", 0.6667, 0.1667, 0.3506], ["H", 0.8333, 0.5, 0.3506], ["H", 0.0, 0.8333, 0.3506], ["H", 0.0, 0.3333, 0.3506], ["Si", 0.9979, 0.5, 0.0028], ["Si", 0.1644, 0.8328, 0.0003], ["Si", 0.996, 0.9993, 0.9993], ["Si", 0.163, 0.3305, 0.0018], ["Si", 0.3313, 0.6641, 0.9993], ["Si", 0.331, 0.1613, 0.9996], ["Si", 0.4977, 0.4982, 0.9993], ["Si", 0.6649, 0.8317, 0.9981], ["Si", 0.4966, 0.997, 0.9986], ["Si", 0.6652, 0.3315, 0.0014], ["Si", 0.831, 0.6592, 0.9976], ["Si", 0.8339, 0.1692, 0.9989], ["C", 0.1666, 0.6669, 0.0142], ["C", 0.3323, 0.9977, 0.0141], ["C", 0.1649, 0.1634, 0.0139], ["C", 0.3319, 0.4986, 0.014], ["C", 0.4989, 0.8315, 0.0128], ["C", 0.4971, 0.331, 0.0135], ["C", 0.6666, 0.6652, 0.0121], ["C", 0.8302, 0.9995, 0.013], ["C", 0.6643, 0.1634, 0.0133], ["C", 0.8305, 0.4984, 0.0154], ["C", 0.9953, 0.8304, 0.0126], ["C", 0.9981, 0.3325, 0.015], ["Si", 0.1672, 0.667, 0.0565], ["Si", 0.3334, 0.9997, 0.0563], ["Si", 0.1664, 0.1656, 0.0563], ["Si", 0.3333, 0.5001, 0.0563], ["Si", 0.4999, 0.8331, 0.0558], ["Si", 0.4991, 0.3328, 0.0562], ["Si", 0.6671, 0.6666, 0.0555], ["Si", 0.8324, 0.9998, 0.0558], ["Si", 0.6661, 0.1654, 0.056], ["Si", 0.8326, 0.5002, 0.057], ["Si", 0.9984, 0.8324, 0.0558], ["Si", 0.9992, 0.3327, 0.0569], ["C", 0.1667, 0.5, 0.0705], ["C", 0.3333, 0.8333, 0.0705], ["C", 0.1667, 1.0, 0.0705], ["C", 0.3333, 0.3333, 0.0705], ["C", 0.5, 0.6667, 0.0705], ["C", 0.5, 0.1667, 0.0705], ["C", 0.6667, 0.5, 0.0705], ["C", 0.8333, 0.8333, 0.0705], ["C", 0.6667, 1.0, 0.0705], ["C", 0.8333, 0.3333, 0.0705], ["C", 0.0, 0.6667, 0.0705], ["C", 0.0, 0.1667, 0.0705], ["Si", 0.1667, 0.5, 0.1129], ["Si", 0.3333, 0.8333, 0.1129], ["Si", 0.1667, 1.0, 0.1129], ["Si", 0.3333, 0.3333, 0.1129], ["Si", 0.5, 0.6667, 0.1129], ["Si", 0.5, 0.1667, 0.1129], ["Si", 0.6667, 0.5, 0.1129], ["Si", 0.8333, 0.8333, 0.1129], ["Si", 0.6667, 1.0, 0.1129], ["Si", 0.8333, 0.3333, 0.1129], ["Si", 0.0, 0.6667, 0.1129], ["Si", 0.0, 0.1667, 0.1129], ["C", 0.1667, 0.6667, 0.1271], ["C", 0.3333, 0.0, 0.1271], ["C", 0.1667, 0.1667, 0.1271], ["C", 0.3333, 0.5, 0.1271], ["C", 0.5, 0.8333, 0.1271], ["C", 0.5, 0.3333, 0.1271], ["C", 0.6667, 0.6667, 0.1271], ["C", 0.8333, 0.0, 0.1271], ["C", 0.6667, 0.1667, 0.1271], ["C", 0.8333, 0.5, 0.1271], ["C", 0.0, 0.8333, 0.1271], ["C", 0.0, 0.3333, 0.1271], ["Si", 0.1667, 0.6667, 0.1694], ["Si", 0.3333, 0.0, 0.1694], ["Si", 0.1667, 0.1667, 0.1694], ["Si", 0.3333, 0.5, 0.1694], ["Si", 0.5, 0.8333, 0.1694], ["Si", 0.5, 0.3333, 0.1694], ["Si", 0.6667, 0.6667, 0.1694], ["Si", 0.8333, 0.0, 0.1694], ["Si", 0.6667, 0.1667, 0.1694], ["Si", 0.8333, 0.5, 0.1694], ["Si", 0.0, 0.8333, 0.1694], ["Si", 0.0, 0.3333, 0.1694], ["C", 1.0, 0.5, 0.1834], ["C", 0.1667, 0.8333, 0.1834], ["C", 0.0, 0.0, 0.1834], ["C", 0.1667, 0.3333, 0.1834], ["C", 0.3333, 0.6667, 0.1834], ["C", 0.3333, 0.1667, 0.1834], ["C", 0.5, 0.5, 0.1834], ["C", 0.6667, 0.8333, 0.1834], ["C", 0.5, 1.0, 0.1834], ["C", 0.6667, 0.3333, 0.1834], ["C", 0.8333, 0.6667, 0.1834], ["C", 0.8333, 0.1667, 0.1834], ["Si", 1.0, 0.5, 0.2259], ["Si", 0.1667, 0.8333, 0.2259], ["Si", 0.0, 0.0, 0.2259], ["Si", 0.1667, 0.3333, 0.2259], ["Si", 0.3333, 0.6667, 0.2259], ["Si", 0.3333, 0.1667, 0.2259], ["Si", 0.5, 0.5, 0.2259], ["Si", 0.6667, 0.8333, 0.2259], ["Si", 0.5, 1.0, 0.2259], ["Si", 0.6667, 0.3333, 0.2259], ["Si", 0.8333, 0.6667, 0.2259], ["Si", 0.8333, 0.1667, 0.2259], ["C", 0.1667, 0.6667, 0.24], ["C", 0.3333, 0.0, 0.24], ["C", 0.1667, 0.1667, 0.24], ["C", 0.3333, 0.5, 0.24], ["C", 0.5, 0.8333, 0.24], ["C", 0.5, 0.3333, 0.24], ["C", 0.6667, 0.6667, 0.24], ["C", 0.8333, 0.0, 0.24], ["C", 0.6667, 0.1667, 0.24], ["C", 0.8333, 0.5, 0.24], ["C", 0.0, 0.8333, 0.24], ["C", 0.0, 0.3333, 0.24], ["H", 0.1667, 0.6667, 0.264], ["H", 0.3333, 0.0, 0.264], ["H", 0.1667, 0.1667, 0.264], ["H", 0.3333, 0.5, 0.264], ["H", 0.5, 0.8333, 0.264], ["H", 0.5, 0.3333, 0.264], ["H", 0.6667, 0.6667, 0.264], ["H", 0.8333, 0.0, 0.264], ["H", 0.6667, 0.1667, 0.264], ["H", 0.8333, 0.5, 0.264], ["H", 0.0, 0.8333, 0.264], ["H", 0.0, 0.3333, 0.264], ["O", 0.6855, 0.5161, 0.7059], ["O", 0.6279, 0.9556, 0.8237], ["Be", 0.5295, 0.4319, 0.8801], ["Dy", 0.1282, 0.9717, 0.6878], ["O", 0.0037, 0.2764, 0.7359], ["Dy", 0.1845, 0.2547, 0.7514], ["O", 0.1549, 0.3264, 0.9651], ["Dy", 0.7305, 0.7254, 0.6883], ["O", 0.1979, 0.1993, 0.7039], ["O", 0.4754, 0.312, 0.9034], ["O", 0.3005, 0.7768, 0.8397], ["Dy", 0.3535, 0.8275, 0.6823], ["O", 0.6991, 0.81, 0.7537], ["O", 0.0216, 0.5117, 0.6498], ["O", 0.5287, 0.2136, 0.7108], ["O", 0.9838, 0.4994, 0.9662], ["O", 0.9878, 0.0087, 0.6516], ["O", 0.3263, 0.1606, 0.6533], ["O", 0.6141, 0.5943, 0.8884], ["Dy", 0.5516, 0.7809, 0.7906], ["O", 0.9573, 0.2323, 0.8979], ["O", 0.8412, 0.4341, 0.9173], ["O", 0.8285, 0.8212, 0.8119], ["O", 0.4448, 0.0868, 0.8401], ["O", 0.0879, 0.765, 0.7817], ["Be", 0.1746, 0.541, 0.6643], ["O", 0.1427, 0.9477, 0.8386], ["Dy", 0.834, 0.3376, 0.8726], ["Dy", 0.0803, 0.7109, 0.8553], ["Dy", 0.6978, 0.6192, 0.8354], ["O", 0.4972, 0.3776, 0.8472], ["O", 0.2618, 0.9047, 0.7179], ["O", 0.8406, 0.6698, 0.6528], ["Be", 0.8893, 0.3341, 0.7319], ["O", 0.6651, 0.3355, 0.6526], ["O", 0.7248, 0.2418, 0.8249], ["O", 0.1306, 0.231, 0.8522], ["Dy", 0.0213, 0.2452, 0.6862], ["Dy", 0.9175, 0.3824, 0.7926], ["O", 0.4897, 0.4973, 0.9624], ["O", 0.0128, 0.0227, 0.7643], ["Dy", 0.6599, 0.1601, 0.6797], ["Dy", 0.8296, 0.6412, 0.9089], ["O", 0.8298, 0.6279, 0.9604], ["Dy", 0.4673, 0.0357, 0.7424], ["Be", 0.8314, 0.4691, 0.9528], ["O", 0.1741, 0.8401, 0.6535], ["O", 0.6923, 0.8501, 0.6512], ["Dy", 0.1076, 0.9495, 0.9285], ["Dy", 0.5036, 0.9464, 0.8659], ["Dy", 0.2215, 0.4508, 0.8269], ["Dy", 0.1667, 0.6605, 0.75], ["Dy", 0.6617, 0.389, 0.7447], ["Dy", 0.5015, 0.6555, 0.9273], ["Dy", 0.5527, 0.1796, 0.929], ["Dy", 0.3163, 0.3187, 0.9356], ["Dy", 0.0193, 0.054, 0.8156], ["O", 0.6649, 0.8318, 0.9607], ["Dy", 0.3115, 0.1496, 0.8671], ["O", 0.389, 0.8311, 0.7714], ["Be", 0.0788, 0.21, 0.8846], ["O", 0.9222, 0.4928, 0.7461], ["O", 0.1659, 0.8388, 0.9637], ["O", 0.853, 0.0118, 0.6976], ["O", 0.7073, 0.5222, 0.7889], ["O", 0.8893, 0.1585, 0.8001], ["O", 0.2766, 0.4835, 0.9125], ["O", 0.4963, 0.9938, 0.65], ["O", 0.33, 0.6642, 0.9622], ["O", 0.3301, 0.1551, 0.9624], ["O", 0.1707, 0.5971, 0.6989], ["Be", 0.5617, 0.1786, 0.8174], ["O", 0.847, 0.1815, 0.9619], ["O", 0.4876, 0.9956, 0.9614], ["O", 0.0264, 0.4686, 0.84], ["O", 0.3221, 0.6616, 0.6497], ["O", 0.3424, 0.0084, 0.9032], ["O", 0.4903, 0.8262, 0.9057], ["O", 0.4311, 0.3706, 0.7476], ["O", 0.6589, 0.1385, 0.8915], ["O", 0.4876, 0.1704, 0.7863], ["O", 0.939, 0.7781, 0.7109], ["Dy", 0.4433, 0.3352, 0.6864], ["O", 0.154, 0.4909, 0.7827], ["Dy", 0.8906, 0.773, 0.7657], ["Dy", 0.8232, 0.0106, 0.9314], ["O", 0.8649, 0.3334, 0.6976], ["O", 0.742, 0.2173, 0.7519], ["O", 0.8899, 0.8682, 0.9088], ["O", 0.5592, 0.9596, 0.7104], ["Dy", 0.46, 0.3713, 0.7964], ["Be", 0.8317, 0.9955, 0.662], ["Be", 0.747, 0.1088, 0.8167], ["O", 0.6793, 0.3404, 0.9647], ["O", 0.0831, 0.7401, 0.9032], ["O", 0.842, 0.5699, 0.861], ["O", 0.8366, 0.146, 0.6503], ["Dy", 0.0548, 0.4006, 0.9334], ["O", 0.5117, 0.5145, 0.6538], ["Dy", 0.8152, 0.0438, 0.7445], ["O", 0.2277, 0.265, 0.7996], ["Dy", 0.9153, 0.5598, 0.687], ["Dy", 0.3069, 0.8141, 0.9315], ["Dy", 0.292, 0.9201, 0.8062], ["O", 0.9898, 0.0039, 0.9624], ["O", 0.1586, 0.1501, 0.9043], ["O", 0.4669, 0.5792, 0.814], ["O", 0.1725, 0.3776, 0.652]]}, "definitions": "The barrier for holes is the channel's valence edge less the insulator's, and that for electrons is the insulator's conduction edge less the channel's. By our own rule, the glass's valence edge passes over one filled level for every 20 anions, which in oxides usually puts it 0.2 to 0.7 eV under the highest, and with nitrogen can put it further. Its conduction edge passes over up to as many empty levels that are spread over fewer than ten atoms.", "run_times": ["r²SCAN and HSE06 on the channel's crystal in our DFT code (8 atoms): 8 s on 16 vCPUs (Intel Xeon).", "melt, quench and vibrations of the glass with PET-MAD, 6 runs (108 atoms): 1,762 to 3,429 s each on 4 vCPUs (AMD EPYC).", "r²SCAN relaxation of the glass in our DFT code, 6 runs (108 atoms): 103 to 550 s each on 16 vCPUs (AMD EPYC, Intel Xeon).", "levels of the glass in our DFT code, once with HSE06 and twice with dielectric-dependent PBE0, 6 runs (108 atoms): 233 to 528 s each on 16 vCPUs (AMD EPYC, Intel Xeon).", "melt and quench of the insulator on the channel with PET-MAD, 10 runs (276 atoms): 1,282 to 4,456 s each on 16 vCPUs (AMD EPYC).", "r²SCAN relaxation of the stack in our DFT code, 10 runs (372 atoms): 182 to 696 s each on 16 vCPUs (AMD EPYC, Intel Xeon)."]}